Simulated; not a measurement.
{"formula": "Y4CuZn3", "space_group": "P4/mmm", "property": "electric field gradients and quadrupole couplings", "method": {"name": "r²SCAN", "program": "dft", "known_error": "In our tests on 74 crystals, 83 quadrupole couplings of various elements lay typically 10% from the measured ones, and within 25% four times in five, though small ones can be far off."}, "caution": "Some of these results are doubtful; see the notes after them.", "values": {"sites": null}, "structure": {"cell": {"a": 3.529, "c": 14.234}, "sites": [["Y", "2g", 0, 0, 0.1199], ["Y", "2g", 0, 0, 0.3736], ["Cu", "1c", 0.5, 0.5, 0], ["Zn", "1d", 0.5, 0.5, 0.5], ["Zn", "2h", 0.5, 0.5, 0.2483]], "relaxed_in": "r²SCAN", "starting_structure": "a calculated one from the Alexandria database"}, "ground_state": {"method": "r²SCAN", "program": "dft", "energy_above_hull_meV_per_atom": 7, "magnetic_order": "none"}, "notes_on_the_results": {"notes": ["The gradients are for atoms at rest. Vzz is the tensor's principal value of largest size, in 10²¹ V/m², and η its asymmetry. C_Q is the size of eQVzz/h, for ⁶³Cu, which has spin 3/2 and Q = −220 mb (Stone, IAEA, INDC(NDS)-0833, 2021). A site's number counts its element's sites in the structure's order. None is given as a value, since a gradient at Cu didn't settle.", "The gradient at Cu didn't settle, since its Vzz of about −0.28 changes by 0.13 on a coarser mesh of k-points.", "Vzz at other sites: Y1 −0.20, Y2 −0.49, Zn1 +0.15, Zn2 −0.31.", "At another element's site that isn't called unsure, a coarser mesh of k-points may change the gradient by up to a quarter, or by 0.04 × 10²¹ V/m² where it is small."]}, "run_times": {"this_property": ["r²SCAN single point with electric field gradients (8 atoms, 2,312 k-points): 14 s on 16 vCPUs (AMD EPYC).", "r²SCAN single point with electric field gradients (8 atoms, 1,014 k-points): 21 s on 4 vCPUs (AMD EPYC).", "Together these used 5.1 vCPU-minutes."]}}